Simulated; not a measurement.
{"formula": "La2Ti2O5S2", "space_group": "I4/mmm", "property": "electric field gradients and quadrupole couplings", "method": {"name": "r²SCAN", "program": "dft", "known_error": "In our tests on 74 crystals, 83 quadrupole couplings of various elements lay typically 10% from the measured ones, and within 25% four times in five, though small ones can be far off."}, "notes": ["The gradients are for atoms at rest. Vzz is the tensor's principal value of largest size. A coupling is the size of eQVzz/h, for the isotope's tabulated quadrupole moment Q (Stone, IAEA, INDC(NDS)-0833, 2021). A site's number counts its element's sites in the structure's order.", "The remaining notes are on the crystal's structure and ground state.", "The gap in r²SCAN is typically 20 to 30% too narrow, by our tests."], "values": {"sites": {"La": {"Vzz_1e21_V_per_m2": 5.72, "asymmetry": 0.0, "Vzz_axis": "along c", "isotope": "139La", "quadrupole_coupling_size_MHz": 28.5, "highest_NQR_line_MHz": 6.11}, "Ti": {"Vzz_1e21_V_per_m2": 1.95, "asymmetry": 0.0, "isotope": "49Ti", "quadrupole_coupling_size_MHz": 11.6, "highest_NQR_line_MHz": 2.49}, "O1": {"Vzz_1e21_V_per_m2": 2.03, "asymmetry": 0.0, "isotope": "17O", "quadrupole_coupling_size_MHz": 1.26, "highest_NQR_line_MHz": 0.378}, "O2": {"Vzz_1e21_V_per_m2": 3.76, "asymmetry": 0.27, "isotope": "17O", "quadrupole_coupling_size_MHz": 2.33, "highest_NQR_line_MHz": 0.688}, "S": {"Vzz_1e21_V_per_m2": 2.55, "asymmetry": 0.0, "isotope": "33S", "quadrupole_coupling_size_MHz": 4.28, "highest_NQR_line_MHz": 2.14}}}, "structure": {"cell": {"a": 3.895, "c": 23.469}, "sites": [["La", "4e", 0, 0, 0.3356], ["Ti", "4e", 0, 0, 0.0763], ["O", "2a", 0, 0, 0], ["O", "8g", 0, 0.5, 0.0942], ["S", "4e", 0, 0, 0.2019]], "relaxed_in": "r²SCAN", "starting_structure": "a calculated one from the Alexandria database"}, "ground_state": {"method": "r²SCAN", "program": "dft", "energy_above_hull_meV_per_atom": 6, "magnetic_order": "none"}, "run_times": {"this_property": ["r²SCAN single point with electric field gradients (11 atoms, 200 k-points): 10 s on 4 vCPUs (AMD EPYC)."]}}